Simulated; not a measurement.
{"formula": "Cd3Ga2Te6", "space_group": "C2", "property": "effective masses", "method": {"name": "r²SCAN+rVV10 without spin–orbit coupling or phonons, as the bare bands' conductivity masses, averaged over each edge's carriers at 300 K", "program": "The DFT code and BoltzTraP2 26.3.1", "known_error": "In our tests against HSE06 with spin–orbit coupling, r²SCAN's mean masses were 8% off for the electrons of 12 semiconductors and 13% off for the holes of nine, which were mostly too light."}, "notes": ["A carrier's mass is the harmonic mean over directions.", "The distance to the next band is the least at one k-point, among the states within 0.1 eV of the edge.", "Spin–orbit coupling on its heavy atoms can change the masses markedly.", "The remaining notes are on the crystal's structure and ground state.", "Without spin–orbit coupling, a narrow gap in r²SCAN+rVV10 of a compound of Sb, Te, Hg or Tl can be too wide as well as too narrow.", "With spin–orbit coupling a gap in r²SCAN+rVV10 is usually too narrow, so it needn't be nearer the real one than the gap without."], "structure": {"cell": {"a": 14.082, "b": 6.208, "c": 8.802, "beta": 110.24}, "sites": [["Cd", "2a", 0, 0, 0], ["Cd", "4c", 0.158, 0.4632, 0.8122], ["Ga", "4c", 0.1691, 0.4585, 0.3437], ["Te", "4c", 0.014, 0.2037, 0.2889], ["Te", "4c", 0.1576, 0.7447, 0.5612], ["Te", "4c", 0.1677, 0.6994, 0.0926]], "relaxed_in": "r²SCAN+rVV10", "starting_structure": "a calculated one from the Alexandria database"}, "values": {"electron_mass_mₑ": 0.15, "electron_masses_by_direction_mₑ": {"along b": 0.14, "along c": 0.14, "normal to the bc plane": 0.17}, "electron_density_of_states_mass_mₑ": 0.15, "effective_density_of_conduction_states_at_300_K_per_cm3": 1.4e+18, "conduction_bottom_at": "Γ", "distance_to_the_next_conduction_band_eV": 1.04, "hole_mass_mₑ": 0.63, "hole_masses_by_direction_mₑ": {"at 3° from c": 0.37, "along b": 0.67, "at 3° from the normal to the bc plane": 2.0}, "hole_density_of_states_mass_mₑ": 1.3, "effective_density_of_valence_states_at_300_K_per_cm3": 3.7e+19, "valence_top_at": "Γ", "distance_to_the_next_valence_band_eV": 0.01}, "ground_state": {"method": "r²SCAN+rVV10", "program": "dft", "energy_above_hull_meV_per_atom": 18, "magnetic_order": "none"}, "run_times": {"this_property": ["r²SCAN+rVV10 single point with band energies, 6 runs (11 atoms, 30 k-points): from 16 s (bands at 53 k-points) to 2.2 min (bands at 320 k-points) on 16 vCPUs (Intel Xeon), summing to 6.3 min.", "r²SCAN+rVV10 single point with band energies (11 atoms, 30 k-points, bands at 1 k-point): 10 s on 4 vCPUs (AMD EPYC).", "BoltzTraP2, band interpolation and Boltzmann transport (11 atoms, 4 bands, 669 irreducible k-points): 25 s on 4 vCPUs (Intel Xeon).", "Together these used 1.7 vCPU-hours."]}}